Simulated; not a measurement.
{"step": "Ga• + H₂O → Ga–OH + H", "site": "a dangling bond on Ga, backed by three As", "place": "1.0 Å into the GaAs from interface 1, the upper (110) face of GaAs under HfO₂", "stack": "HfO₂ on GaAs(110)", "series": ["a molecule that passivates one dangling bond and frees an H atom (at H103, a dangling bond on Ga, backed by three As) in a stack of HfO₂ on GaAs(110), by the molecule", "the step X• + H₂O → X–OH + H (X is the site's own atom), at the dangling bonds in a stack of HfO₂ on GaAs(110)"], "model": "The clean cell has 217 atoms and is 11.3 × 12.0 Å in the plane. It repeats 16 Å of GaAs and 11 Å of amorphous HfO₂, with no vacuum. The cell is a periodic stack of 16 Å of GaAs(110), at its own r²SCAN lattice in the plane, and 11 Å of amorphous HfO₂, of about 9.7 g/cm³. The channel's two faces have 10 As–Hf, 10 Ga–O, 2 Ga–H and 2 As–H bonds. The film has just enough oxygen to close every shell. The learned potentials NEP89 and PET-MAD melted the film and cooled it over about 160 ps, with restraints that kept the faces' chosen bonds, the layers and a small dipole, and kept it from crystallising. It was chosen from several such quenches for a clean gap and a weak field in the channel, in r²SCAN. r²SCAN made and undid 12 defects in it, to let it settle, and relaxed its atoms and its period. A real interface has many local structures, and this is only one model. Its faces' As was allowed to bond to the film's metal but not to O, which sets a large dipole. One As atom there is threefold. In HSE06 the film's bands, and probably its defects' levels with them, lie 1.1 eV lower against the channel than on a cation-terminated (001) face, and the barrier for electrons is 1.0 eV in place of 2.1.", "method": "Plane-wave PAW DFT in our DFT code, with waves that fade out about a cutoff of 510 eV and end at 561, the one k-point (¼, ¼, ¼) and 0.01 eV of Gaussian smearing. A model of springs sketched routes for this step, with its possible partners and the sides from which they meet. A learned potential followed those, and proposed 4 routes. The meta-GGA r²SCAN took a single point at each one's top, and relaxed the ends of each, with all atoms free in a fixed lattice. It ran a climbing-image nudged elastic band of five inner images on 2 of them, and the one with about the lowest top is given, with a preference for the named bonds and for low ends. That path dipped under an end, so it was run again from the dip. The screened hybrid HSE06 then relaxed that route's ends and band again. The values in the double range-separated hybrid HISS and the long-range corrected hybrid LC-ωPBE are single points on HSE06's structures. The values in r²SCAN+rVV10 and the GGA RPBE are single points on r²SCAN's structures. The periodic images of each stage's fitted dipole are removed by this study's own model of layered dielectrics. Every functional's start, top and end were solved with a search for lower electronic states. This is one step at one site of one model, and another mechanism can be lower. The energies have no vibrations, tunnelling or temperature.", "known_errors": "Against 10 measured activation energies of H₂'s reaction with dangling bonds and of the H's loss, with zero-point terms, HSE06 was 0.35 eV off on average (16% of their size). That missed our marks, but beat predicting no change between like cases. The others' mean misses were: HISS 0.36 eV (17%), r²SCAN 0.39 eV (18%). At the Si and Ge of a channel, its barriers counted from H₂ in the gas were on average 0.33 eV too low (21%), and its energies to free an H atom 0.48 eV too high (18%). Some of the measured barriers count from H₂ dissolved in the oxide, which could move that first error by 0.1 eV (6%) either way. Those are all in Si, SiGe, SiC or SiO₂, and no other material's, passivant's or step's energy was checked. In 162 cases drawn at random, a wider search from another seed found a top over 0.1 eV lower in r²SCAN for 11, by up to 1.05 eV (65% of its barrier). In 124 cases, VASP's r²SCAN barrier on the same structures differed by 0.01 eV on average (0.9%). A site alone was relaxed once from the clean stack's structure, with no search for lower forms. ", "notes": ["In HSE06 and r²SCAN the H that is given off ends bonded to Hf179, and not as a free atom.", "In HSE06 and r²SCAN an atom over 5 Å away moves by over 0.4 Å between the ends, so the energies may include a change in the stack itself.", "In r²SCAN another route's start, with the reactants placed otherwise, lies 0.07 eV under this one's, so the barrier from there is that much higher.", "In HSE06, HISS, LC-ωPBE, r²SCAN, r²SCAN+rVV10 and RPBE the start has spin or a change of bonds elsewhere in the stack. Its energy then depends on this thin cell, so no barrier or reaction energy uses it."], "conventions": "The reaction energy is the end's less the start's. Each is this route's own local minimum, with the reactants or the products side by side, and their lowest form can lie well under it. Atoms keep their numbers in the clean stack, but for added ones and the site's own H, which follow those, and z runs across the layers. Each near atom is given in one periodic image, so a bond may cross the cell's edge. An IAO charge is an atom's charge in our DFT code's intrinsic atomic orbitals.", "bonds_in_HSE06": {"broken": ["Hf128–O156", "O135–Hf172", "O171–Hf172", "O173–Hf182", "O218–H220"], "formed": ["O166–Hf172", "Hf172–O218", "Hf179–H220"]}, "reverse_barrier_eV": {"HSE06": 1.23, "HISS": 1.26, "LC-ωPBE": 1.06, "r²SCAN": 1.15, "r²SCAN+rVV10": 1.14, "RPBE": 1.08}, "eV over the neutral dangling bond alone and H₂O in the gas": {"top": {"HSE06": 0.96, "HISS": 0.91, "LC-ωPBE": 0.71, "r²SCAN": 0.58, "r²SCAN+rVV10": 0.35, "RPBE": 1.46}, "end": {"HSE06": -0.27, "HISS": -0.34, "LC-ωPBE": -0.35, "r²SCAN": -0.56, "r²SCAN+rVV10": -0.79, "RPBE": 0.37}}, "paths": {"HSE06": {"distance_along_it_angstrom": [0.0, 1.04, 2.22, 3.16, 4.33, 5.59, 6.88], "uncorrected_energy_eV": [0.0, 0.19, 0.8, 1.39, 0.85, 0.51, 0.17], "lengths_angstrom": {"Ga96–O218": [2.0, 2.03, 2.01, 1.87, 1.87, 1.98, 1.97], "Hf128–O156": [2.6, 2.61, 2.6, 2.59, 2.64, 2.78, 2.99], "O135–Hf172": [2.07, 2.09, 2.1, 2.11, 2.16, 2.43, 3.11], "O166–Hf172": [3.42, 3.45, 3.46, 3.47, 3.38, 2.99, 2.29], "O171–Hf172": [2.17, 2.19, 2.16, 2.17, 2.3, 3.04, 3.58], "Hf172–O218": [3.35, 3.42, 3.65, 3.69, 2.97, 2.21, 2.12], "O173–Hf182": [2.29, 2.3, 2.29, 2.33, 2.35, 3.05, 3.52], "Hf179–H220": [3.08, 2.87, 2.57, 2.09, 2.02, 2.02, 2.0], "O218–H220": [1.0, 1.0, 0.99, 1.73, 2.86, 3.05, 2.94]}}, "r²SCAN": {"distance_along_it_angstrom": [0.0, 0.99, 2.08, 3.05, 4.29, 5.46, 6.83], "uncorrected_energy_eV": [0.0, 0.18, 0.72, 1.23, 0.7, 0.42, 0.1], "lengths_angstrom": {"Hf128–O156": [2.61, 2.63, 2.62, 2.6, 2.65, 2.76, 2.99], "O135–Hf172": [2.08, 2.1, 2.11, 2.11, 2.17, 2.4, 3.13], "O166–Hf172": [3.42, 3.46, 3.47, 3.48, 3.37, 3.04, 2.3], "O171–Hf172": [2.17, 2.18, 2.15, 2.17, 2.3, 3.0, 3.58], "Hf172–O218": [3.35, 3.45, 3.61, 3.69, 2.92, 2.24, 2.12], "O173–Hf182": [2.3, 2.31, 2.3, 2.33, 2.36, 3.0, 3.52], "Hf179–H220": [3.06, 2.83, 2.6, 2.09, 2.01, 2.01, 1.99], "O218–H220": [1.0, 1.0, 0.99, 1.7, 2.87, 3.06, 2.91]}}}, "hydrogen's_vibrations_in_r²SCAN": {"moving_atoms_with_all_others_held": ["H220"], "harmonic_modes_per_cm": {"start": [794, 1277, 2881], "top": ["486i", 602, 1108], "end": [487, 701, 1226]}, "zero_point_energy_to_add_eV": {"barrier": {"H": -0.201, "D": -0.142}, "reverse_barrier": {"H": -0.044, "D": -0.031}, "reaction_energy": {"H": -0.157, "D": -0.111}}}, "rates": {"about": "Estimates as (kT/h) exp(−barrier/kT), with any zero-point term above, and with no entropy or tunnelling. They are for atoms that already lie as at that end, so the supply of a reactant isn't in them. A barrier under 0.15 eV has none, nor has a path with no top between its ends, or an end that is held or that lies over a dip. The isotope ratio is from the harmonic partition functions of the modes above. An error of 0.1 eV is a factor of 18 at 125 °C, and of 6 at 400 °C.", "reverse at 125 °C": {"log10_per_second": {"HSE06": -2.1, "HISS": -2.5, "LC-ωPBE": 0.1, "r²SCAN": -1.1, "r²SCAN+rVV10": -1.0, "RPBE": -0.2}, "spread_in_decades": 2.6, "rate_over_that_with_D_for_every_moving_H": 1.6}, "reverse at 400 °C": {"log10_per_second": {"HSE06": 4.3, "HISS": 4.0, "LC-ωPBE": 5.5, "r²SCAN": 4.9, "r²SCAN+rVV10": 4.9, "RPBE": 5.4}, "spread_in_decades": 1.5, "rate_over_that_with_D_for_every_moving_H": 1.5}}, "electrons_in_HSE06": {"gap of GaAs, eV": 1.25, "start": {"iao_charges": {"O218": -0.68, "H219": 0.38, "H220": 0.38, "Ga96": 0.31}, "hirshfeld_spins": {"Ga88": 0.36, "As73": 0.11, "O98": 0.07, "As95": 0.07}}, "top": {"iao_charges": {"O218": -0.73, "H219": 0.37, "H220": -0.02, "Ga96": 0.36}, "hirshfeld_spins": {"H220": 0.3, "O218": 0.2, "Hf179": 0.2, "As92": 0.09}, "localised orbitals over the valence edge of GaAs": [{"eV": -0.8, "spin": "up", "filling": 1.0, "largest_shares": {"H220": 0.14, "As92": 0.11, "O218": 0.07, "Ga85": 0.05}}, {"eV": 1.12, "spin": "down", "filling": 0.0, "largest_shares": {"H220": 0.33, "O218": 0.13, "Hf179": 0.12, "As92": 0.07}}]}, "end": {"iao_charges": {"O218": -0.74, "H219": 0.37, "H220": -0.16, "Ga96": 0.34}, "hirshfeld_spins": {"As92": 0.25, "Hf179": 0.18, "H220": 0.17, "Ga85": 0.08}, "localised orbitals over the valence edge of GaAs": [{"eV": 0.74, "spin": "down", "filling": 0.0, "largest_shares": {"H220": 0.22, "As92": 0.21, "Hf179": 0.1, "Ga85": 0.08}}]}}, "ends_in_HSE06": {"start": [{"atom": "O218", "bonds_angstrom": {"H220": 0.997, "H219": 0.999, "Ga96": 1.999}, "bond_angles_degrees": [104.8, 109.8, 130.9]}, {"atom": "H219", "bonds_angstrom": {"O218": 0.999}}, {"atom": "H220", "bonds_angstrom": {"O218": 0.997}}, {"atom": "Ga96", "bonds_angstrom": {"O218": 1.999, "As86": 2.444, "As80": 2.446, "As89": 2.47}, "bond_angles_degrees": [90.6, 100.8, 113.9, 113.9, 114.5, 118.7]}], "end": [{"atom": "O218", "bonds_angstrom": {"H219": 0.988, "Ga96": 1.972, "Hf172": 2.117}, "bond_angles_degrees": [105.3, 111.5, 141.3]}, {"atom": "H219", "bonds_angstrom": {"O218": 0.988}}, {"atom": "H220", "bonds_angstrom": {"Hf179": 2.0}}, {"atom": "Ga96", "bonds_angstrom": {"O218": 1.972, "As89": 2.451, "As80": 2.484, "As86": 2.485}, "bond_angles_degrees": [96.2, 109.0, 109.3, 111.7, 114.3, 115.3]}]}, "near_atoms_in_HSE06_angstrom": {"start": {"H220": [-0.01, 1.56, 0.8], "O218": [-0.87, 1.91, 0.44], "H219": [-0.8, 2.9, 0.28], "Hf179": [0.78, -1.34, 1.44], "As92": [2.19, -0.77, -0.87], "O112": [1.08, 1.02, 1.86], "O151": [-1.01, -0.6, 2.11], "Ga96": [-2.03, 1.25, -1.06], "O100": [-0.53, -2.81, 0.67], "Ga81": [0.91, -0.79, -2.92], "As80": [-0.42, 1.25, -2.91], "Ga91": [-1.8, -2.84, -0.8], "As86": [-3.21, -0.82, -0.54], "Hf202": [-0.14, 0.64, 3.64], "O136": [1.17, -0.94, 3.43], "As83": [-0.43, -2.83, -2.85], "As95": [2.39, 3.27, -0.64], "O173": [1.46, -3.12, 2.06], "Hf208": [2.71, 2.19, 2.03], "Ga84": [1.12, 3.17, -2.78], "Hf182": [-0.63, -4.04, 2.34], "O122": [1.39, 3.75, 2.53], "O102": [-0.94, 4.54, 0.3], "As89": [-3.41, 3.29, -0.93], "O137": [-2.24, 3.66, 2.49], "Hf172": [-0.36, 4.73, 2.17], "O166": [0.1, 2.35, 4.57], "Ga75": [-4.54, -0.84, -2.67], "Ga94": [-1.78, 5.09, -1.34], "Hf154": [-3.26, 5.01, 1.3], "O171": [0.95, -5.6, 2.55], "O156": [3.82, 3.52, 3.39], "O135": [-1.69, -5.71, 2.04], "Hf128": [1.76, 4.81, 4.32]}, "top, those over 0.1 Å from the start": {"H220": [0.0, 0.0, 0.0], "O218": [-0.85, 1.44, 0.45], "H219": [-0.1, 2.01, 0.23], "O112": [1.21, 0.96, 1.99], "O151": [-0.98, -0.68, 2.25], "As86": [-3.3, -0.77, -0.57], "As83": [-0.5, -2.73, -2.85], "As95": [2.27, 3.25, -0.62], "O102": [-1.04, 4.72, 0.32], "Hf172": [-0.29, 4.69, 2.11], "Hf154": [-3.15, 5.01, 1.34], "O171": [1.02, -5.62, 2.43], "O135": [-1.65, -5.72, 2.17]}, "end, those over 0.1 Å from the start": {"H220": [0.39, -0.54, -0.34], "O218": [-0.76, 1.94, 0.77], "H219": [0.04, 1.37, 0.89], "Hf179": [0.92, -1.45, 1.36], "As92": [2.26, -0.69, -1.0], "O112": [1.22, 0.85, 1.88], "O151": [-1.0, -0.74, 2.12], "Ga96": [-1.84, 1.34, -0.77], "O100": [-0.34, -3.07, 0.85], "Ga81": [0.94, -0.73, -3.01], "As80": [-0.4, 1.3, -2.8], "Ga91": [-1.64, -2.86, -0.65], "As86": [-3.05, -0.81, -0.46], "Hf202": [-0.16, 0.43, 3.54], "O136": [1.2, -1.16, 3.41], "O173": [2.29, -2.85, 1.54], "Hf208": [2.8, 2.12, 2.07], "Hf182": [-0.78, -4.31, 2.48], "O122": [1.54, 3.75, 2.47], "O102": [-1.03, 4.79, 0.57], "As89": [-3.29, 3.32, -0.85], "O137": [-2.42, 3.44, 2.49], "Hf172": [-0.44, 3.62, 2.01], "O166": [-0.3, 2.35, 3.91], "Ga75": [-4.45, -0.82, -2.56], "Ga94": [-1.7, 5.16, -1.19], "Hf154": [-3.21, 5.04, 1.41], "O171": [1.12, -5.27, 2.72], "O156": [3.96, 3.42, 3.29], "O135": [-2.01, -5.74, 2.37], "Hf128": [1.6, 5.06, 4.13]}}, "other_routes_in_r²SCAN": ["Its top lies 0.01 eV under the given one's."], "run_times": ["r²SCAN relaxation in our DFT code (217 atoms): 143 s on 16 vCPUs (AMD EPYC).", "r²SCAN single point with a search for lower states in our DFT code, 2 runs (216 to 217 atoms): 232 to 282 s each on 32 vCPUs (AMD EPYC, Intel Xeon).", "sketches of the reaction's routes from a model of springs: 3 s on 2 vCPUs (Intel Xeon).", "searches for saddles and their ends with a learned potential, and not DFT (219 atoms): 122 s on one shared H100.", "r²SCAN single point in our DFT code, 4 runs (219 atoms): 96 to 238 s each on 32 vCPUs (AMD EPYC, Intel Xeon).", "r²SCAN relaxation of a reaction's end in our DFT code, 9 runs (216 to 219 atoms): 136 to 661 s each on 32 vCPUs (AMD EPYC, Intel Xeon).", "r²SCAN elastic band in our DFT code, 2 runs (219 atoms): 3,561 to 8,386 s each on 32 vCPUs (AMD EPYC, Intel Xeon).", "r²SCAN relaxation of a reaction's end in our DFT code, 2 runs (219 atoms): 19 to 22 s each on one H100.", "r²SCAN elastic band in our DFT code (219 atoms): 179 s on one H100.", "r²SCAN single point with a search for lower states in our DFT code, 3 runs (219 atoms): 20 to 22 s each on one H100.", "HSE06 relaxation in our DFT code (217 atoms): 416 s on 32 vCPUs (AMD EPYC).", "HSE06 single point with a search for lower states in our DFT code, 5 runs (216 to 219 atoms): 62 to 75 s each on one H100.", "HSE06 relaxation of a reaction's end in our DFT code, 3 runs (216 to 219 atoms): 33 to 40 s each on one H100.", "HSE06 elastic band in our DFT code (219 atoms): 623 s on one H100.", "HISS single point with a search for lower states in our DFT code, 4 runs (216 to 219 atoms): 79 to 101 s each on one H100.", "HISS single point with a search for lower states in our DFT code (217 atoms): 97 s on one H200.", "RPBE single point with a search for lower states in our DFT code, 3 runs (219 atoms): 17 s each on one H100.", "RPBE single point with a search for lower states in our DFT code, 2 runs (216 to 217 atoms): 167 to 198 s each on 32 vCPUs (AMD EPYC, Intel Xeon).", "r²SCAN+rVV10 single point with a search for lower states in our DFT code, 3 runs (219 atoms): 21 to 25 s each on one H100.", "r²SCAN+rVV10 single point with a search for lower states in our DFT code, 2 runs (216 to 217 atoms): 193 to 239 s each on 32 vCPUs (AMD EPYC).", "LC-ωPBE single point with a search for lower states in our DFT code, 4 runs (216 to 219 atoms): 143 to 168 s each on one H100.", "LC-ωPBE single point with a search for lower states in our DFT code (217 atoms): 142 s on one H200.", "r²SCAN displacements of hydrogen in our DFT code, 3 runs (219 atoms): 313 to 477 s each on 32 vCPUs (AMD EPYC, Intel Xeon)."]}